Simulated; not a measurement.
{"formula": "LaCr3(BO3)4", "space_group": "R32", "property": "lattice thermal conductivity", "of": {"temperature_K": 600}, "method": {"name": "the phonons' Boltzmann equation with three-phonon, four-phonon and isotope scattering but none by spins, and wave-like tunnelling between branches, on forces from r²SCAN+U", "program": "The DFT code, phono3py 4.13 and FourPhonon 1.3, with our own scripts for the force constants", "known_error": "In our test of r²SCAN near 300 K on 44 crystals that are bonded in three dimensions, it lay typically 13% above single crystals' measured values and 50% above polycrystals', and one in ten was off by a factor of 2. None of those was a metal or a magnet, or held hydrogen."}, "notes": ["The crystal is taken as perfectly ordered, and any mixing of its elements on one kind of site, as in a solid solution, would usually lower the conductivity, and greatly if their masses differ widely.", "The conductivity is a mean over directions, for the perfect lattice as it is at 0 K, whether or not that survives to this temperature.", "The force constants were fitted to the forces in 70 randomly displaced supercells, with Born charges found by perturbation theory with PBEsol+U, on the crystal as relaxed in that, with a U of 2.8 eV on Cr.", "The forces are those of the ferromagnetic state that was calculated, at 0 K. Heat that the spins carry is left out, and so is their scattering of phonons. That scattering would lower the lattice's part, above all where the spins are disordered. In our test at 300 K, MnF₂, MnO and MnTe, and NiO and Fe₂O₃ with a U, came out at 0.7 to 1.4 times their measured conductivities, but Cr₂O₃ at 3.4 times.", "The strongest bonds set the cubic forces' share, which says little of a loosely held atom.", "The carriers' medians are weighted by the heat that each mode carries, and that of the free path needn't be the product of the other two. These medians follow whichever modes still carry the heat, so more scattering can raise them.", "Branches are counted from the lowest at each wavevector.", "The phonons' mesh has 375 wavevectors, and a listed mode's share of the heat is that of all its equivalent wavevectors together. The modes nearest Γ also stand for the longer waves that the mesh misses, so their shares, and those of the lowest frequencies, depend on the mesh. The four-phonon rates are sampled at random, so the lifetime and share of a mode that is scattered mostly that way can be far off.", "Tunnelling between branches is in the conductivity, and is left out of the shares of the heat and of the medians.", "An element's sites are numbered in the order in which the structure lists them.", "The heat capacity and the diffusivity too are the vibrations' alone.", "Wavevectors q are in the reciprocal axes of the conventional cell.", "The remaining notes are on the crystal's structure and ground state.", "In our tests on oxides, the gap in r²SCAN with a U missed measured ones by 0.5 eV on average, and was about as often too wide as too narrow.", "r²SCAN+U can choose the wrong magnetic order, or give one to a crystal that really has none."], "caution": "The crystal's structure or ground state is in some doubt; see the notes after the results.", "values": {"conductivity_W_per_m_K": 4.1, "conductivity_by_axis_W_per_m_K": {"a": 4.3, "b": 4.3, "c": 3.7}, "isotopically_pure_conductivity_W_per_m_K": 4.1, "conductivity_in_100_nm_grains_W_per_m_K": 3.5, "conductivity_by_axis_within_one_100_nm_grain_W_per_m_K": {"a": 3.7, "b": 3.7, "c": 3.1}, "frequency_below_which_heat_is_carried_in_100_nm_grains_cm-1": {"50%": 107, "90%": 291}, "percent_of_heat_by_the_lowest_three_branches_in_100_nm_grains": 43, "lattice_thermal_diffusivity_mm2_per_s": 1.2, "isochoric_heat_capacity_MJ_per_m3_K": 3.48, "heat_carriers": {"median_free_path_nm": 8.4, "median_speed_km_per_s": 3.0, "median_lifetime_ps": 2.8, "percent_of_heat_capacity_that_carries_half_the_heat": 1.8}, "frequency_below_which_heat_is_carried_cm-1": {"50%": 88, "90%": 269}, "percent_of_heat_by_frequency_cm-1": {"0 to 50": 21, "50 to 100": 34, "100 to 150": 18, "150 to 200": 11, "200 to 250": 5, "250 to 300": 4, "300 to 350": 2, "350 to 400": 1, "over 400": 4}, "percent_of_heat_by_branch": {"1": 20, "2": 23, "3": 6, "4": 15, "5": 7, "6": 7, "7 to 60": 22}, "modes_that_carry_the_most_heat": [{"branch": 2, "at": "q = (1/5, 0, 0)", "equivalent_wavevectors": 6, "frequency_cm-1": 38, "speed_km_per_s": 4.8, "lifetime_ps": 18, "percent_of_heat": 6.6}, {"branch": 4, "at": "q = (1/5, 0, 0)", "equivalent_wavevectors": 6, "frequency_cm-1": 67, "speed_km_per_s": 6.4, "lifetime_ps": 6.3, "percent_of_heat": 4.2}, {"branch": 1, "at": "q = (1/5, 0, 0)", "equivalent_wavevectors": 6, "frequency_cm-1": 29, "speed_km_per_s": 3.8, "lifetime_ps": 17, "percent_of_heat": 4.1}, {"branch": 2, "at": "q = (1/5, 0, 1/5)", "equivalent_wavevectors": 6, "frequency_cm-1": 46, "speed_km_per_s": 3.5, "lifetime_ps": 19, "percent_of_heat": 3.7}, {"branch": 4, "at": "q = (0, 1/5, 1/5)", "equivalent_wavevectors": 6, "frequency_cm-1": 79, "speed_km_per_s": 5.3, "lifetime_ps": 5.1, "percent_of_heat": 2.3}, {"branch": 2, "at": "q = (0, 1/5, 1/5)", "equivalent_wavevectors": 6, "frequency_cm-1": 58, "speed_km_per_s": 4.1, "lifetime_ps": 6.9, "percent_of_heat": 1.8}, {"branch": 2, "at": "q = (0, 0, 1/5)", "equivalent_wavevectors": 2, "frequency_cm-1": 35, "speed_km_per_s": 3.8, "lifetime_ps": 17, "percent_of_heat": 1.7}, {"branch": 1, "at": "q = (0, 1/5, 1/5)", "equivalent_wavevectors": 6, "frequency_cm-1": 44, "speed_km_per_s": 3.2, "lifetime_ps": 9.7, "percent_of_heat": 1.6}], "heat_capacity_weighted_anharmonic_linewidth_percent_of_frequency": 2.3, "cubic_forces_at_classical_thermal_displacements_percent_of_harmonic": 18, "four_phonon_percent_of_heat_carrying_phonons_scattering": 24, "tunnelling_percent_of_conductivity": 18}, "structure": {"cell": {"a": 9.561, "c": 7.587}, "sites": [["La", "3a", 0, 0, 0], ["Cr", "9d", 0.5567, 0, 0], ["B", "3b", 0, 0, 0.5], ["B", "9e", 0.4405, 0, 0.5], ["O", "9e", 0.586, 0, 0.5], ["O", "9e", 0.8552, 0, 0.5], ["O", "18f", 0.0308, 0.2197, 0.1887]], "relaxed_in": "r²SCAN+U (U = 1 eV on Cr)", "starting_structure": "a calculated one from the Alexandria database"}, "ground_state": {"method": "r²SCAN+U", "program": "dft", "energy_above_hull_meV_per_atom": 8, "magnetic_order": "ferromagnetic", "kind_of_order_is_decided_in_this_method": false}, "notes_on_the_results": {"notes": ["The conductivity would be 30% higher without four-phonon scattering, and unchanged in the relaxation-time approximation.", "Our own correction for the longest sound waves, which phono3py's mesh samples poorly, gives 10% of the conductivity.", "The grains' walls are taken to scatter every phonon. The conductivity in grains includes 0.74 W/(m K) of tunnelling, which was calculated again with the walls' scattering added to the modes' widths. The values by axis within one grain include tunnelling.", "Tunnelling isn't calculated again for the mean values without four-phonon scattering and with one isotope of each element, but is held at 0.74 W/(m K).", "By the fitted force constants, the lowest optical mode at Γ is 45 cm⁻¹, with 48% of its kinetic energy on La, 38% on O (22% on O3 and 11% on O1) and 11% on Cr; and the lowest mode of the waves that double the cell, at q = (1/2, 0, 1/2), is 55 cm⁻¹, with 68% of its kinetic energy on La and 20% on O (15% on O3). A mode can be low because its atoms are heavy, so these shares needn't show which atom is held most loosely.", "A separate calculation of its harmonic spectrum, by frozen waves, found no imaginary mode at its own wavevectors.", "The remaining notes are on the crystal's structure and ground state.", "The magnetic order is undecided, since the lowest states are too close to rank with confidence.", "The gap depends on the order: in r²SCAN+U and on the same k-points, another state, with a net moment of 3.0 μB per formula unit, has a gap that is 0.26 eV wider."]}, "run_times": {"this_property": ["Drawing of randomly displaced supercells: 3 s on 4 vCPUs (Intel Xeon).", "r²SCAN+U single point, 74 runs (spin-polarised): from 8 s (80 atoms, 2 k-points) to 45 s (100 atoms, 9 k-points) on 16 vCPUs (AMD EPYC), summing to 22 min.", "PBEsol+U single point (20 atoms, 54 k-points, spin-polarised): 23 s on 4 vCPUs (Intel Xeon Platinum 8488C).", "PBEsol+U single point (20 atoms, 6×6×6 k-mesh, spin-polarised): 3 s on one H100 GPU.", "PBEsol+U relaxation (20 atoms, 54 k-points, spin-polarised, 6 steps): 4 s on one H100 GPU.", "PBEsol+U single point with band energies, 2 runs (20 atoms, 6×6×6 k-mesh, spin-polarised): 32 s (bands at 63 k-points) and 49 s (bands at 9 k-points) on 4 vCPUs.", "PBEsol+U DFPT permittivity and Born charges with their ground state (20 atoms, 100 k-points, spin-polarised): 59 s on one H100 GPU.", "phono3py and FourPhonon, phonon Boltzmann transport with three-phonon scattering and randomly sampled four-phonon processes, after a fit of force constants to given forces (20 atoms, 375 three-phonon q-points): 4.4 min on 16 vCPUs (AMD EPYC).", "Together these used 7.3 vCPU-hours and 66 s of an H100."]}}